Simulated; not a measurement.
{"formula": "Ba6CuAu", "space_group": "P-31c", "property": "magnetic moments under pressure", "method": {"name": "r²SCAN, from cells of slightly less and more volume with the shape and atoms relaxed, at 0 K", "program": "dft", "known_error": "In our tests of r²SCAN on three strongly magnetic metals, the net moment's fall with pressure was within 12% of the measured one in two of them, but three times too small in YFe₂, and in 29 crystals whose d ln m/d ln V was 1 or more, another meta-GGA found no magnetic order in half, and typically differed by a factor of two in the rest."}, "notes": ["The values leave out spin–orbit coupling.", "The remaining notes are on the crystal's structure and ground state.", "r²SCAN can give a metal moments that are too large, or that the real one lacks, and can choose the wrong order."], "values": {"log_moment_slope_with_log_volume": 0.23, "hydrostatic_bulk_modulus_GPa": 12.4}, "structure": {"cell": {"a": 8.056, "c": 15.16}, "sites": [["Ba", "12i", 0.005, 0.3335, 0.1233], ["Cu", "2b", 0, 0, 0], ["Au", "2c", "1/3", "2/3", 0.25]], "relaxed_in": "r²SCAN", "starting_structure": "a calculated one from the Alexandria database"}, "ground_state": {"method": "r²SCAN", "program": "dft", "energy_above_hull_meV_per_atom": 17, "magnetic_order": "ferromagnetic"}, "notes_on_the_results": {"notes": ["With 2% less and more volume (steps of 0.02 in ln V), and the shape and atoms relaxed, in the same magnetic order, the pressure changes by +0.26 and −0.24 GPa, which is a bulk modulus of 12.4 GPa. Each 1% of volume changes a by 0.35% and c by 0.30%.", "The integral of the spin density's size, which is 0.39 μB per atom, changes by −0.54% when squeezed and by +0.38% when stretched, so d ln m/d ln V is 0.23. The net moment changes by −0.003 and +0.001 μB per formula unit."]}, "run_times": {"this_property": ["r²SCAN relaxation in a fixed cell, 5 runs (16 atoms, 144 k-points, spin-polarised): from 86 s (1 step) to 2.7 min (3 steps) on 16 vCPUs (AMD EPYC), summing to 11 min."]}}